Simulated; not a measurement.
{"material": "amorphous SiO₂/largely crystalline HfO₂ with an oxide layer of 75% Sr and 25% Li", "family": "dipole layers between amorphous silica and largely crystalline hafnia", "design": {"dopant": "Sr", "codopant": "Li", "share": 25}, "added_cations_1e14_per_cm2": {"Li": 1.81, "Sr": 5.44}, "method": "Learned potentials made this structure. NEP89 quenched the two films, and PET-MAD relaxed them, and then, with every mass set to 25 u, melted the middle of the stack at 5000 K, held it at 3200 K for 4.5 ps, cooled it to 1400 K in 9 ps and then to 100 K, and relaxed it. r²SCAN at 500 eV (PAW, Γ point, dipole correction) then relaxed it for up to 12 steps, towards 0.12 eV/Å. Atoms tagged 0 stayed where the potentials put them, and those tagged 2 moved as one body. The undoped stacks' and crystalline oxides' values were calculated beforehand in the DFT code, with the same PAW files. A threshold shift is the vacuum step of a blank, which is the same stack with a layer of HfO₂, less this stack's.", "check_against_measurements": "This method missed its check: for six elements, differences between mean shifts were 0.32 V off, where 0.25 was allowed and predicting no change gives 0.44. That supports a large change's direction, and not its size. The other quantities are unchecked. No measured shift was compared for Li. Measured with Sr alone, in other stacks: the most negative of five caps of unknown dose (Kirsch et al., Applied Physics Letters, 2008), whose shifts were 0.25 to 0.6 V in size (Sivasubramani et al., VLSI Symposium 2007).", "limits": "There is no silicon channel, gate metal or fixed charge, and the layer was put at the interface by hand. The potentials have no explicit long-range electrostatics. PET-MAD's energies favour large dipoles more than r²SCAN's do, so it probably exaggerates differences between layers. The slab's free faces can set its gap. The melt's height is fixed by an assumed volume for each oxide, which the added thickness mostly repeats.", "note": "This is one small glass. Its step scatters from glass to glass by 0.6 to 1.2 V, depending on the layer, so only the mean of many is a prediction. A state's shares are as the DFT code divides it among the atoms, and another division would give other shares.", "zero_of_the_shifts": "The blank only adds HfO₂ to HfO₂, which should shift nothing, yet its vacuum step lies 0.26 ± 0.05 V from that of the stack with no layer, for an unknown cause. So the zero of these shifts is unsure by about that much, and those from the blank were mostly more negative than the measured ones.", "threshold_shift_of_all_cells_V": {"mean": -1.219, "standard_error": 0.075, "cells": 128, "mean_from_the_stack_with_no_layer": -0.954}, "r2SCAN": {"vacuum_step_hafnia_less_silica_eV": -1.652, "slab_gap_eV": 3.794, "highest_filled_state_shares": {"Si": 0.05, "O": 0.94, "Hf": 0.0, "Sr": 0.01, "Li": 0.0}, "lowest_empty_state_shares": {"Si": 0.0, "O": 0.42, "Hf": 0.56, "Sr": 0.02, "Li": 0.0}, "threshold_shift_V": 0.801, "largest_force_left_eV_per_angstrom": 0.114, "dopants": {"Li": {"effective_coordination_number": 2.67, "oxygen_bond_angstrom": 1.87, "share_of_its_oxygens_on_Si": 0.83, "share_of_its_oxygens_on_Hf": 0.33}, "Sr": {"effective_coordination_number": 5.18, "oxygen_bond_angstrom": 2.499, "share_of_its_oxygens_on_Si": 0.55, "share_of_its_oxygens_on_Hf": 0.76}}, "Si_O_Si_bridges": 40, "oxygens_on_one_Si": 16, "O_O_bonds": 0}, "structure_from_the_learned_potentials": {"cell_angstrom": [10.5, 10.5, 29.0], "elements": "Si O Si O O O O O O Si O O O O Si Si O Si O Si O O O O Si O Si Si O O Si O O Si Si Si O O O Si O Si O O O Si Si Si Si O O O O O O O O O O O Si Si O O Si O O Si O O O O O O O Hf Hf O O Hf O O O Hf O O Hf O Hf O O Hf O Hf O O Hf Hf O O Hf O O Hf O O O O Hf Hf Hf O O O O O Hf O Hf O O O O O O O O Hf Hf O O O Hf Hf Hf O O O O O O Hf Hf O Sr O O Sr O Sr O Li Sr Sr O O O Li Sr", "tags": "000101000011010100011110011110011111011001010010000110010001110111100011112121111121212121212111112212112121222211122122222112111221221212221222111111111111111", "positions_angstrom": [[9.522, 5.212, 6.655], [1.116, 10.161, 7.866], [8.882, 2.516, 6.648], [1.598, 4.282, 16.266], [2.77, 6.05, 5.823], [6.751, 3.778, 12.438], [8.828, 3.955, 5.872], [6.67, 3.954, 9.221], [2.35, 8.626, 5.941], [1.227, 9.735, 6.276], [1.129, 7.403, 10.185], [8.486, 5.59, 12.68], [7.623, 1.512, 6.381], [4.81, 8.245, 10.385], [9.323, 7.994, 6.595], [3.314, 4.512, 9.442], [2.025, 3.406, 5.56], [4.542, 7.228, 9.106], [2.175, 1.933, 7.611], [6.058, 8.709, 11.342], [9.241, 1.001, 10.802], [0.58, 2.089, 9.379], [5.441, 9.459, 12.623], [5.944, 7.46, 8.287], [6.15, 8.318, 6.907], [3.091, 8.417, 13.476], [8.512, 7.109, 12.047], [10.201, 7.801, 9.703], [1.722, 0.317, 10.308], [8.635, 5.38, 8.023], [1.447, 2.0, 6.154], [7.179, 9.669, 10.682], [5.868, 1.869, 11.068], [0.142, 2.776, 13.421], [7.024, 2.24, 16.176], [0.378, 1.272, 10.784], [1.71, 0.561, 5.433], [4.192, 3.17, 9.655], [6.848, 7.395, 11.95], [3.375, 7.465, 6.391], [9.518, 6.581, 5.813], [8.276, 4.093, 12.088], [7.717, 8.217, 6.487], [4.309, 5.791, 9.784], [3.365, 7.484, 8.017], [2.111, 4.739, 6.537], [0.774, 5.106, 15.116], [8.258, 4.146, 8.998], [6.875, 0.624, 7.548], [3.033, 4.495, 7.832], [9.944, 7.774, 8.101], [0.365, 1.918, 14.728], [0.82, 2.048, 12.119], [5.924, 9.937, 7.0], [8.842, 2.826, 8.246], [9.026, 6.952, 10.512], [4.935, 7.755, 5.936], [0.576, 4.932, 7.035], [10.242, 9.147, 5.907], [5.959, 2.153, 17.438], [8.512, 10.263, 9.974], [5.714, 2.645, 9.676], [5.98, 1.523, 8.54], [9.738, 5.362, 15.562], [4.163, 9.658, 13.622], [8.892, 4.113, 10.524], [9.127, 3.064, 12.985], [1.67, 0.915, 8.763], [10.326, 1.927, 6.277], [8.086, 10.448, 8.393], [2.062, 4.606, 10.401], [0.902, 4.25, 13.684], [7.497, 3.804, 16.079], [6.313, 1.751, 14.808], [1.476, 4.642, 23.562], [5.429, 2.184, 13.029], [8.481, 6.087, 22.032], [1.501, 0.977, 19.948], [1.506, 6.551, 14.84], [1.508, 10.003, 17.773], [9.332, 8.012, 13.041], [7.376, 4.114, 18.78], [6.724, 2.251, 21.556], [10.425, 2.244, 19.419], [1.469, 2.199, 23.5], [4.956, 0.991, 19.869], [3.224, 3.494, 23.139], [9.984, 3.726, 18.141], [6.726, 3.501, 23.143], [1.413, 6.263, 19.922], [4.979, 9.893, 23.559], [3.249, 2.069, 19.42], [10.222, 7.494, 21.541], [10.18, 7.677, 19.43], [10.467, 0.954, 17.885], [3.878, 0.759, 13.477], [8.566, 10.311, 18.27], [6.379, 2.619, 19.437], [6.729, 10.221, 21.746], [8.481, 9.899, 23.557], [8.566, 5.034, 17.384], [3.229, 4.965, 21.747], [5.067, 6.859, 19.65], [3.105, 7.461, 19.31], [10.225, 10.22, 21.735], [7.284, 6.579, 17.59], [3.223, 2.244, 21.551], [8.132, 1.114, 16.63], [4.979, 0.836, 22.037], [10.228, 8.748, 23.125], [1.476, 0.833, 22.024], [10.217, 2.248, 21.545], [6.844, 9.283, 18.149], [1.689, 3.446, 19.37], [8.452, 1.335, 19.709], [8.477, 2.206, 23.508], [4.979, 6.084, 22.035], [8.543, 6.377, 19.933], [3.23, 8.746, 23.129], [6.739, 7.499, 21.55], [3.232, 7.493, 21.546], [3.23, 10.217, 21.738], [4.973, 4.645, 23.567], [10.256, 6.334, 17.883], [4.618, 3.567, 19.335], [1.478, 7.451, 23.494], [9.973, 8.99, 17.697], [1.257, 4.996, 18.189], [7.007, 7.617, 19.343], [8.488, 7.455, 23.507], [6.728, 4.972, 21.753], [1.538, 9.245, 15.975], [8.476, 0.84, 22.03], [1.478, 6.079, 22.028], [3.141, 7.825, 15.565], [4.971, 2.202, 23.513], [4.512, 6.446, 15.512], [4.984, 7.452, 23.505], [8.478, 4.65, 23.564], [10.227, 4.966, 21.743], [2.922, 6.088, 17.87], [6.734, 8.749, 23.135], [10.224, 3.495, 23.135], [1.479, 9.893, 23.55], [5.179, 5.216, 17.527], [4.521, 9.361, 15.19], [8.617, 8.945, 19.848], [5.83, 5.589, 13.733], [9.792, 9.322, 10.07], [5.043, 10.395, 17.217], [4.32, 3.582, 13.685], [0.532, 3.953, 9.73], [10.002, 8.007, 15.339], [1.862, 6.464, 12.1], [1.463, 8.767, 19.4], [2.88, 1.122, 17.62], [3.398, 8.688, 17.714], [9.887, 1.772, 16.25], [2.731, 2.249, 15.153]]}, "structure_after_r2SCAN": {"cell_angstrom": [10.5, 10.5, 29.0], "elements": "Si O Si O O O O O O Si O O O O Si Si O Si O Si O O O O Si O Si Si O O Si O O Si Si Si O O O Si O Si O O O Si Si Si Si O O O O O O O O O O O Si Si O O Si O O Si O O O O O O O Hf Hf O O Hf O O O Hf O O Hf O Hf O O Hf O Hf O O Hf Hf O O Hf O O Hf O O O O Hf Hf Hf O O O O O Hf O Hf O O O O O O O O Hf Hf O O O Hf Hf Hf O O O O O O Hf Hf O Sr O O Sr O Sr O Li Sr Sr O O O Li Sr", "tags": "000101000011010100011110011110011111011001010010000110010001110111100011112121111121212121212111112212112121222211122122222112111221221212221222111111111111111", "positions_angstrom": [[9.522, 5.212, 6.655], [1.116, 10.161, 7.866], [8.882, 2.516, 6.648], [1.743, 4.552, 16.041], [2.77, 6.05, 5.823], [6.814, 3.835, 12.308], [8.828, 3.955, 5.872], [6.67, 3.954, 9.221], [2.35, 8.626, 5.941], [1.227, 9.735, 6.276], [1.081, 7.336, 10.216], [8.51, 5.687, 12.625], [7.623, 1.512, 6.381], [4.764, 8.276, 10.361], [9.323, 7.994, 6.595], [3.313, 4.492, 9.432], [2.025, 3.406, 5.56], [4.542, 7.228, 9.106], [2.175, 1.933, 7.611], [6.04, 8.746, 11.287], [9.24, 1.001, 10.826], [0.546, 2.066, 9.345], [5.473, 9.62, 12.5], [5.944, 7.46, 8.287], [6.15, 8.318, 6.907], [3.138, 8.576, 13.356], [8.436, 7.206, 11.996], [10.189, 7.814, 9.702], [1.745, 0.341, 10.313], [8.635, 5.38, 8.023], [1.447, 2.0, 6.154], [7.214, 9.619, 10.619], [5.923, 1.848, 11.024], [0.225, 2.916, 13.325], [7.078, 2.628, 15.986], [0.376, 1.272, 10.765], [1.71, 0.561, 5.433], [4.212, 3.17, 9.656], [6.757, 7.398, 11.902], [3.375, 7.465, 6.391], [9.518, 6.581, 5.813], [8.338, 4.182, 12.042], [7.717, 8.217, 6.487], [4.276, 5.804, 9.805], [3.365, 7.484, 8.017], [2.111, 4.739, 6.537], [0.881, 5.313, 14.872], [8.258, 4.146, 8.998], [6.875, 0.624, 7.548], [3.033, 4.495, 7.832], [9.944, 7.774, 8.101], [0.482, 2.122, 14.664], [0.841, 2.12, 12.047], [5.924, 9.937, 7.0], [8.842, 2.826, 8.246], [8.931, 7.056, 10.461], [4.935, 7.755, 5.936], [0.576, 4.932, 7.035], [10.242, 9.147, 5.907], [5.959, 2.572, 17.194], [8.542, 10.266, 9.962], [5.73, 2.648, 9.657], [5.98, 1.523, 8.54], [9.85, 5.546, 15.334], [4.222, 9.778, 13.531], [8.954, 4.158, 10.491], [9.188, 3.191, 12.974], [1.67, 0.915, 8.763], [10.326, 1.927, 6.277], [8.086, 10.448, 8.393], [2.073, 4.558, 10.396], [1.004, 4.394, 13.488], [7.472, 4.211, 15.805], [6.406, 1.969, 14.674], [1.632, 4.968, 23.282], [5.457, 2.303, 12.92], [8.637, 6.412, 21.752], [1.674, 1.315, 19.678], [1.596, 6.748, 14.581], [1.672, 10.309, 17.54], [9.12, 8.206, 12.989], [7.523, 4.407, 18.51], [6.88, 2.577, 21.276], [10.591, 2.581, 19.149], [1.625, 2.524, 23.219], [5.11, 1.31, 19.595], [3.38, 3.82, 22.858], [10.114, 4.068, 17.883], [6.882, 3.827, 22.862], [1.573, 6.567, 19.631], [5.135, 10.218, 23.278], [3.407, 2.395, 19.143], [10.378, 7.82, 21.261], [10.306, 8.014, 19.153], [10.62, 1.275, 17.654], [3.949, 0.89, 13.467], [8.71, 10.646, 18.037], [6.52, 2.932, 19.194], [6.885, 10.547, 21.465], [8.638, 10.224, 23.276], [8.677, 5.371, 17.139], [3.385, 5.291, 21.466], [5.199, 7.154, 19.376], [3.242, 7.816, 19.057], [10.381, 10.546, 21.455], [7.383, 6.903, 17.321], [3.38, 2.57, 21.27], [8.223, 1.589, 16.531], [5.135, 1.161, 21.756], [10.385, 9.073, 22.844], [1.632, 1.158, 21.744], [10.373, 2.574, 21.265], [6.989, 9.622, 17.879], [1.857, 3.779, 19.041], [8.614, 1.656, 19.48], [8.633, 2.532, 23.228], [5.135, 6.409, 21.755], [8.679, 6.701, 19.636], [3.386, 9.072, 22.848], [6.895, 7.825, 21.27], [3.388, 7.818, 21.266], [3.387, 10.543, 21.458], [5.129, 4.97, 23.286], [10.367, 6.676, 17.588], [4.778, 3.905, 19.168], [1.634, 7.776, 23.214], [10.109, 9.323, 17.451], [1.373, 5.35, 17.903], [7.129, 7.953, 19.058], [8.644, 7.781, 23.227], [6.884, 5.297, 21.473], [1.707, 9.431, 15.808], [8.632, 1.165, 21.75], [1.634, 6.404, 21.748], [3.248, 7.938, 15.474], [5.128, 2.527, 23.232], [4.594, 6.556, 15.308], [5.14, 7.777, 23.225], [8.634, 4.975, 23.283], [10.383, 5.291, 21.462], [2.953, 6.589, 17.458], [6.89, 9.074, 22.854], [10.38, 3.821, 22.854], [1.636, 10.218, 23.269], [5.301, 5.481, 17.326], [4.67, 9.408, 15.055], [8.751, 9.276, 19.596], [6.035, 5.636, 13.722], [9.859, 9.368, 10.036], [5.21, 10.736, 16.88], [4.369, 3.749, 13.506], [0.502, 3.942, 9.812], [10.146, 8.266, 15.11], [2.246, 6.508, 11.964], [1.582, 9.089, 19.178], [3.027, 1.443, 17.35], [3.587, 9.11, 17.595], [9.981, 2.232, 16.161], [2.828, 2.515, 15.018]]}, "run_times": ["melt and quench of 2 cells with the learned potential PET-MAD, 64 runs (159 atoms): 2,457 to 6,247 s each on 4 vCPUs (AMD EPYC, Intel Xeon).", "r²SCAN relaxation, 128 runs (159 atoms): 148 to 805 s each on 16 vCPUs (AMD EPYC, Intel Xeon).", "HSE06 single point, 4 runs (159 atoms): 485 to 818 s each on 16 vCPUs (AMD EPYC, Intel Xeon)."]}